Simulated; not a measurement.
{"formula": "LaPtGe", "space_group": "I4_1md", "property": "Bader charges", "method": {"name": "r²SCAN, with Bader's analysis of the density", "program": "our DFT code", "known_error": "In our tests on over 100 crystals, our DFT code's and VASP's mean charges of an element differed by 0.01 e in the median, and by about 0.3 e at most, in perchlorates, where our DFT code's match a calculation with all the electrons."}, "notes": ["A Bader charge is not an oxidation state: in a salt it's usually smaller, and in an alloy it also counts how the atoms share the space.", "Our own script averages the atoms' charges, and gives any maximum of the density on a bond between two like atoms of a non-metal or metalloid to those atoms.", "Electrons between the atoms, as in an electride, count as an atom's unless the density has a maximum there.", "The values leave out spin–orbit coupling."], "values": {"mean_charges_e": {"La": 1.66, "Pt": -1.33, "Ge": -0.33}, "mean_basin_volumes_Å3": {"La": 21.8, "Pt": 26.7, "Ge": 20.7}}, "structure": {"cell": {"a": 4.289, "c": 15.046}, "sites": [["La", "4a", 0, 0, 0], ["Pt", "4a", 0, 0, 0.4147], ["Ge", "4a", 0, 0, 0.5808]], "relaxed_in": "r²SCAN", "starting_structure": "a calculated one from the Materials Project"}, "ground_state": {"method": "r²SCAN", "program": "our DFT code", "energy_above_hull_meV_per_atom": 0, "magnetic_order": "none"}, "run_times": {"this_property": ["Our DFT code, r²SCAN single point with Bader charges (6 atoms, 800 k-points): 17 s on 4 vCPUs (AMD EPYC)."]}}